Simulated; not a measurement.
{"molecule": "CHF=CF", "what": "The cross section and rate for the ionisation of 1,2-difluorovinyl radical by electrons, with its polarisability, in the gas", "formula": "C2HF2", "smiles": "F[C]=CF", "about": "Each species is calculated as one molecule in vacuum, in its lowest form found. Molecules are chosen to fill series, and some have never been made.", "series": ["The ions of fluorovinyl radicals, in the gas"], "method": {"structure": "The lowest form found of the neutral, a doublet, from starts that the learned potential OrbMol-v2 proposed. It was relaxed in ωB97X-D3(BJ), in PySCF.", "cross_section": "The binary-encounter-Bethe (BEB) model of Kim and Rudd (Phys. Rev. A 50, 3954), a formula with no fitted constant, on the binding and kinetic energies of Hartree–Fock orbitals from PySCF 2.15.1. Those are in def2-TZVP. The level with the largest share (96%) of the orbital that ωB97X-D3(BJ)'s ion lacks is moved to ωB97M-V's vertical ionisation energy, as is any that lies above that, and the others keep Hartree–Fock's energies, which are often too deep. The rates depend strongly on those levels, so they're rougher than the peak. It's the total over all the ions that a collision gives, but leaves out excitation followed by autoionisation. Orbitals of like energies are listed together.", "on_G₀W₀'s_levels": "The same sum, on ωB97X-D3(BJ)'s orbitals in that basis, with their binding energies from PySCF's G₀W₀ (density-fitted, by analytic continuation), and with no level moved. Each estimates a band of the photoelectron spectrum, without spin–orbit coupling, though beyond about 20 eV a real band often breaks up into satellites. Levels that DFT puts deeper than 40 eV only keep DFT's energies, and are marked so. A level's make-up is Löwdin's, in the free atoms' orbitals. Each spin has levels of its own, which only roughly stand for the ion's multiplets.", "dipole_and_polarisability": "ωB97M-V without its VV10 term, in PySCF, with all electrons in x2c-TZVPPall and diffuse functions. The polarisability is the electronic part alone, from the dipole in small static fields."}, "checks_against_measurements": ["On 13 measured peak cross sections of main-group molecules (etchants, CO2 and halides of Si, Ga, Ge and Sn), BEB on Hartree–Fock's levels is off by a mean of 1.54 Å² (20.6%), and it misses the limits that were set beforehand (20% in values, 50% in their differences, and 85% of those with the right sign). Its mean signed error is -9.8%, and its largest is 3.71 Å². Its differences between related molecules are 38% off, and 10 of the 11 that are clearly not zero have the right sign. On those 13, BEB on G₀W₀'s levels is off by 22.7%, and misses the limits too. On 7 more (alcohols, oxides of nitrogen and C2H2), which are too few to judge, the two are off by 12.5% and 20.6%, or 16.1% and 19.5% with a rough value for SiMe4.", "The rates, and the cross sections away from the peak, aren't checked.", "On 240 measured photoelectron bands up to 20 eV, of 50 small closed-shell molecules with no metal (matched in order), G₀W₀ is off by a mean of 0.24 eV (1.6%) and at most 1.0 eV, which passes the limit of 3% that was set beforehand. On 58 measured first bands of closed shells, many with heavy atoms, G₀W₀ is off by a mean of 0.15 eV (1.3%) and at most 0.5 eV, which passes the limit of 3% that was set beforehand. Radicals' aren't checked.", "On 16 measured polarisabilities (of hydrides, halides, three metallocenes and OsO4), ωB97M-V is off by a mean of 0.31 Å³ (3.6%), which passes the limit of 6% that was set beforehand, as do its trends. It had no case like this one, so this counts as unchecked."], "vertical_ionisation_energy_eV": {"ωB97M-V": 10.42, "PBE0-D3(BJ)": 10.42, "r²SCAN-D4": 10.28, "B2GP-PLYP-D3(BJ)": 10.49, "CCSD(T)": 10.68}, "Hartree–Fock_orbitals_[binding_eV,kinetic_eV,electrons]": [[11.1, 45.1, 1, "moved to the ionisation energy"], [11.5, 46.6, 1], [13.5, 59.0, 1], [16.5, 65.6, 2], [18.8, 82.0, 2], [19.2, 83.2, 1], [19.7, 76.5, 2], [19.9, 66.8, 1], [20.7, 73.4, 2], [20.9, 68.3, 1], [21.5, 65.1, 1], [23.1, 71.9, 1], [23.7, 72.2, 1], [28.5, 54.6, 1], [29.5, 56.0, 1], [44.7, 100.8, 3], [45.9, 100.8, 1], [308.6, 436.0, 4], [716.7, 1013.4, 4]], "BEB_cross_section_Å²": {"12 eV": 0.0965, "15 eV": 0.39, "20 eV": 0.972, "30 eV": 2.54, "50 eV": 4.34, "70 eV": 5.06, "100 eV": 5.34, "200 eV": 4.77, "500 eV": 3.08, "1000 eV": 1.94}, "its_peak": {"eV": 104, "Å²": 5.35}, "BEB_rate_coefficient_for_Maxwellian_electrons_m³_per_s": {"kT = 2 eV": {"value": 5.9e-17, "with_the_methods'_highest_and_lowest_ionisation_energies": [5.4e-17, 6.3e-17]}, "kT = 3 eV": {"value": 5.4e-16, "with_the_methods'_highest_and_lowest_ionisation_energies": [5e-16, 5.5e-16]}, "kT = 5 eV": {"value": 4e-15, "with_the_methods'_highest_and_lowest_ionisation_energies": [3.9e-15, 4.1e-15]}, "kT = 10 eV": {"value": 2.6e-14, "with_the_methods'_highest_and_lowest_ionisation_energies": [2.5e-14, 2.6e-14]}}, "on_G₀W₀'s_levels": {"G₀W₀_levels_[binding_eV,kinetic_eV,electrons,make-up]": [[10.6, 51.7, 1, "70% C 2p, 26% F 2p"], [10.9, 53.0, 1, "68% C 2p, 27% F 2p"], [11.6, 59.9, 1, "56% C 2p, 26% F 2p"], [14.9, 75.7, 2, "70% F 2p"], [16.8, 79.8, 3, "87% F 2p"], [17.7, 74.9, 2, "77% F 2p"], [18.0, 73.3, 1, "77% F 2p, 21% C 2p"], [18.4, 61.2, 1, "54% F 2p, 28% C 2p"], [19.0, 62.4, 1, "55% F 2p, 28% C 2p"], [19.3, 68.7, 2, "57% F 2p, 32% C 2p"], [21.4, 74.7, 2, "59% F 2p"], [25.2, 57.0, 1, "51% C 2s, 23% C 2p"], [25.9, 57.5, 1, "52% C 2s, 23% C 2p"], [38.5, 100.6, 2, "78% F 2s"], [39.7, 100.8, 2, "77% F 2s"], [282.5, 435.5, 4, "99% C 1s", "DFT's"], [675.1, 1012.8, 4, "100% F 1s", "DFT's"]], "BEB_cross_section_Å²": {"12 eV": 0.119, "15 eV": 0.468, "20 eV": 1.3, "30 eV": 3.17, "50 eV": 5.15, "70 eV": 5.9, "100 eV": 6.16, "200 eV": 5.43, "500 eV": 3.47, "1000 eV": 2.18}, "its_peak": {"eV": 100, "Å²": 6.16}, "BEB_rate_coefficient_for_Maxwellian_electrons_m³_per_s": {"kT = 2 eV": 7.3e-17, "kT = 3 eV": 6.7e-16, "kT = 5 eV": 5.1e-15, "kT = 10 eV": 3.1e-14}, "agreement": "Its first level, at 10.55 eV, is 1% above ωB97M-V's vertical ionisation energy. Its peak is 15% above that on Hartree–Fock's levels, and its rate at kT = 3 eV is 26% above theirs."}, "in_ωB97M-V": {"dipole_moment_D": 1.27, "mean_polarisability_Å³": 4.11}, "atoms_in_ωB97X-D3(BJ)_Å": "F 0.000 0.000 0.000; C -1.036 -0.738 0.278; C -2.323 -0.473 0.242; F -2.793 0.738 -0.129; H -3.082 -1.195 0.502", "run_times": ["ωB97X-D3(BJ) relaxations of a neutral species, with its vibrations, and its single points in four functionals and with spin–orbit coupling, and its ions at that structure, its Hartree–Fock orbitals and its dipole in small fields, in PySCF (5 atoms): 222 s on 4 vCPUs (AMD EPYC).", "ωB97X-D3(BJ) single points of a neutral and its cation, with the neutral's Hartree–Fock orbitals and G0W0 levels, in PySCF (5 atoms): 23 s on 4 vCPUs (AMD EPYC)."]}